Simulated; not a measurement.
{"formula": "CeCr4Al8", "space_group": "I4/mmm", "property": "magnetocrystalline anisotropy and orbital moments", "method": {"name": "r²SCAN with spin–orbit coupling, by second variation with a local stand-in for r²SCAN's exchange–correlation kernel in the spins' response", "program": "dft", "known_error": "Our tests hardly cover such a crystal, and so don't give its error."}, "notes": ["None of the figures below is given as a value, since its Ce has a 4f moment, which semilocal functionals spread into a band, so that in our tests on CeRh₃B₂ and CePd₂Al₃, of three such metals, PBE's easy direction was wrong.", "The finest k-mesh has 864 points, with 232 empty bands and a smearing of 0.1 eV.", "The remaining notes are on the crystal's structure and ground state.", "r²SCAN leaves the 4f electron of trivalent Ce at the Fermi level, which can make an insulator a metal. A partly filled 4f shell has several states in r²SCAN, and a calculation can end in one that is up to 0.1 eV per atom above the lowest. r²SCAN puts the magnetic metals Cr, Fe and Co too low in energy beside many of their compounds, so one that has been made can seem unstable, most of all where that element is among its competing phases.", "r²SCAN can give a metal moments that are too large, or that the real one lacks, and can choose the wrong order."], "caution": "The crystal's structure or ground state is in some doubt; see the notes after the results.", "values": {"anisotropy_constant_MJ_per_m3": null}, "structure": {"cell": {"a": 9.099, "c": 5.206}, "sites": [["Ce", "2a", 0, 0, 0], ["Cr", "8f", 0.25, 0.25, 0.25], ["Al", "8i", 0.3508, 0, 0], ["Al", "8j", 0.2739, 0.5, 0]], "relaxed_in": "r²SCAN", "starting_structure": "a calculated one from the Materials Project"}, "ground_state": {"method": "r²SCAN", "program": "dft", "energy_above_hull_meV_per_atom": 5, "magnetic_order": "antiferromagnetic"}, "notes_on_the_results": {"notes": ["Spin–orbit coupling is added to the collinear state by second variation. In r²SCAN the spin moments within atomic spheres are Ce ±0.91, Cr ±2.95 μB. The magnetic atoms are taken to be those of Ce and Cr.", "The spins come out lying in the plane at right angles to c. Along c they cost 0.101 meV per magnetic atom more, so K = −0.377 MJ/m³, to within about 0.059 from the k-points and their smearing.", "Orbital moments within atomic spheres, in second variation, with the spins along c and then along a, and positive where parallel to the atom's spin: Ce −0.195 and −0.195; Cr −0.011 and −0.014 μB.", "In the calculated order, Cr spins are opposed in all of the Cr–Cr pairs at 2.60 Å. In the calculated order, Ce spins are parallel out to 5.21 Å, and opposed in all of the Ce–Ce pairs at 6.94 Å and in none at 9.10 Å. The real crystal's pattern can be another.", "The remaining notes are on the crystal's structure and ground state.", "In its magnetic order, a distortion shifts atoms by up to 0.03 Å, which is averaged out in the structure that is given."]}, "run_times": {"this_property": ["r²SCAN single point with force-theorem magnetic anisotropy, 2 runs (26 atoms, 108 k-points, spin-polarised): 3.2 min and 17 min (864-point k-mesh for the non-self-consistent bands) on 16 vCPUs (AMD EPYC).", "pymatgen, Ewald sums of magnetic dipoles: 2 s on 4 vCPUs (AMD EPYC).", "Together these used 5.4 vCPU-hours."]}}